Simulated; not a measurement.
{"formula": "YZnInSe3", "space_group": "Cmcm", "property": "Seebeck coefficient against doping and temperature", "of": {"carriers": "holes"}, "method": {"name": "Boltzmann equation at a constant relaxation time, on HSE06's bands with spin–orbit coupling, as our own script fitted them to its levels and r²SCAN's", "program": "The DFT code and BoltzTraP2 26.3.1", "known_error": "In our only tests with gaps over 1 eV in r²SCAN, on three oxides and TiCoSb, whose gaps reach 2.2 eV, it fell short of all 14 measured coefficients, typically by a third."}, "notes": ["BoltzTraP2 interpolated the bands from 408 k-points that symmetry leaves distinct, and misses further points near the edges by about 1 meV.", "Each mass is that of one parabolic band with as many holes and the same conductivity or Seebeck coefficient.", "The values without an axis are for grains of all orientations side by side.", "While one sign of carrier conducts, the coefficient depends on how the relaxation time changes with energy, and not on its length. The second set of values has scattering in proportion to the density of states, which in doped crystals missed measurements by more, nearly always falling short, and sometimes had the wrong sign.", "The highest power factor is sought among the dopings of 10¹⁷ to 10²¹ per cm³ that give the coefficient the carriers' own sign, and leave the Fermi level within 0.5 eV of the gap.", "Doping only moves the Fermi level in the static crystal's bands, which is crude at 10²¹ per cm³. Phonon drag and polarons are left out, and whether the crystal can be so doped or so heated isn't calculated.", "The remaining notes are on the crystal's structure and ground state.", "The gap in r²SCAN+rVV10 is typically 20 to 30% too narrow, by our tests."], "values": {"net_doping_per_cm3": [1e+18, 1e+19, 1e+20, 1e+21], "seebeck_coefficient_microvolt_per_K": {"300 K": [497, 300, 122, 20], "600 K": [582, 384, 194, 48], "900 K": [630, 432, 238, 78]}, "seebeck_coefficient_with_scattering_by_density_of_states_microvolt_per_K": {"300 K": [464, 268, 86, 8], "600 K": [534, 336, 145, 15], "900 K": [577, 379, 186, 35]}, "seebeck_coefficient_by_axis_microvolt_per_K": {"a": {"300 K": [506, 309, 130, 30], "600 K": [598, 401, 211, 63], "900 K": [652, 454, 260, 94]}, "b": {"300 K": [519, 321, 136, -24], "600 K": [585, 386, 187, 11], "900 K": [615, 417, 217, 61]}, "c": {"300 K": [482, 285, 107, 19], "600 K": [565, 367, 180, 38], "900 K": [614, 417, 224, 58]}}, "conductivity_over_relaxation_time_1e18_per_ohm_m_s": {"300 K": [0.037, 0.37, 3.9, 28], "600 K": [0.037, 0.37, 3.7, 27], "900 K": [0.035, 0.35, 3.4, 26]}, "conductivity_over_relaxation_time_by_axis_1e18_per_ohm_m_s": {"a": {"300 K": [0.039, 0.39, 4.3, 46], "600 K": [0.043, 0.43, 4.5, 44], "900 K": [0.044, 0.44, 4.5, 42]}, "b": {"300 K": [0.021, 0.22, 2.6, 9.1], "600 K": [0.024, 0.24, 2.5, 10], "900 K": [0.022, 0.22, 2.1, 11]}, "c": {"300 K": [0.051, 0.51, 4.7, 29], "600 K": [0.045, 0.44, 4.2, 27], "900 K": [0.039, 0.39, 3.7, 24]}}, "fermi_level_below_the_valence_band_top_eV": {"300 K": [-0.09, -0.03, 0.07, 0.32], "600 K": [-0.23, -0.1, 0.04, 0.31], "900 K": [-0.39, -0.21, -0.01, 0.29]}, "conductivity_mass_in_electron_masses": {"300 K": [0.76, 0.75, 0.73, 1.0], "600 K": [0.75, 0.75, 0.76, 1.1], "900 K": [0.81, 0.81, 0.82, 1.1]}, "seebeck_mass_in_electron_masses": {"300 K": [1.0, 1.0, 0.99, 0.67], "600 K": [0.99, 0.99, 0.98, 0.81], "900 K": [0.96, 0.96, 0.95, 0.9]}, "highest_power_factor_over_relaxation_time_1e10_W_per_m_K2_s": {"300 K": 5.8, "600 K": 15, "900 K": 23}, "doping_at_that_power_factor_per_cm3": {"300 K": 1e+20, "600 K": 2e+20, "900 K": 3e+20}, "seebeck_coefficient_at_that_power_factor_microvolt_per_K": {"300 K": 115, "600 K": 151, "900 K": 163}, "gap_of_these_bands_eV": 2.14}, "structure": {"cell": {"a": 4.067, "b": 14.257, "c": 10.819}, "sites": [["Y", "4a", 0, 0, 0], ["Zn", "4c", 0, 0.4617, 0.25], ["In", "4c", 0, 0.7504, 0.25], ["Se", "4c", 0, 0.0675, 0.25], ["Se", "8f", 0, 0.3673, 0.0628]], "relaxed_in": "r²SCAN+rVV10", "starting_structure": "a calculated one from the Open Quantum Materials Database"}, "ground_state": {"method": "r²SCAN+rVV10", "program": "dft", "energy_above_hull_meV_per_atom": 60, "magnetic_order": "none"}, "notes_on_the_results": {"notes": ["The bands are r²SCAN's, corrected by a fit to HSE06's own levels at 48 k-points. Near the edges the fit misses a point that is left out of it by about 8 meV, on average.", "The bands have a gap of 2.14 eV, against a gap of 1.84 eV in r²SCAN with spin–orbit coupling.", "Within 0.3 eV of their top, the valence bands have maxima at the zone-boundary point k = (0, 1, 0) (one valley) and at Γ (one valley, 0.10 eV lower). Here k is in the reciprocal axes of the conventional cell. Near the conduction band's bottom the fit misses one of HSE06's own levels by 34 meV. Valleys with a barrier of under 15 meV between them count as one."]}, "run_times": {"this_property": ["r²SCAN single point, 2 runs (12 atoms): 10 s (48 k-points) and 18 s (144 k-points) on 4 vCPUs (AMD EPYC).", "r²SCAN single point with band energies, 3 runs (12 atoms, 48 k-points): from 9 s (bands at 8 k-points) to 21 s (bands at 52 k-points) on 4 vCPUs (AMD EPYC), summing to 43 s.", "r²SCAN+SOC single point with band energies, 8 runs (12 atoms, 48 k-points): from 22 s (bands at 6 k-points) to 74 s (bands at 86 k-points) on 16 vCPUs (Intel Xeon), summing to 6.7 min.", "Gaussian-process model of a hybrid's correction to the bands, 4 runs: 2 to 3 s each on 4 vCPUs (AMD EPYC), summing to 9 s.", "HSE06+SOC single point with band energies, 4 runs (12 atoms, 12 k-points, light settings): from 47 s (bands at 9 k-points) to 2.1 min (bands at 12 k-points) on 32 vCPUs, summing to 6.7 min.", "BoltzTraP2, band interpolation and Boltzmann transport (12 atoms, 11 bands, 408 irreducible k-points): 4 s on 4 vCPUs (AMD EPYC).", "BoltzTraP2, band interpolation and search for valleys (12 atoms, 11 bands, 408 irreducible k-points): 4 s on 4 vCPUs (AMD EPYC).", "Together these used 5.5 vCPU-hours."]}}